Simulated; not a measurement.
{"formula": "K2SrSnCl6", "space_group": "R3", "property": "Mössbauer parameters", "of": {"nucleus": "119Sn"}, "method": {"name": "r²SCAN+rVV10", "program": "dft", "known_error": "In our tests its isomer shifts missed 27 measured ones by 0.12 mm/s on average, and its splittings were typically a quarter off, and too large for tin(II)."}, "notes": ["The parameters are for atoms at rest. Velocities are for the γ ray of 23.87 keV. The splitting has the sign of eQVzz, for the excited level's tabulated quadrupole moment Q of −132 mb (Stone, IAEA, INDC(NDS)-0833, 2021).", "The isomer shift is against CaSnO₃ or SnO₂, from the density at the nucleus by a straight line that is fitted to the measured shifts of 27 sites. How well it ranks similar crystals hasn't been tested.", "Spin–orbit coupling is left out, which can move the gradients at and beside Sn. In our tests it moved some heavy elements' by next to nothing, and Bi's in Bi₂Se₃ by over half.", "The remaining notes are on the crystal's structure and ground state.", "The gap of a halide in r²SCAN+rVV10 is typically 25 to 35% too narrow, by our tests."], "structure": {"cell": {"a": 7.648, "c": 18.825}, "sites": [["K", "3a", 0, 0, 0], ["K", "3a", 0, 0, 0.5005], ["Sr", "3a", 0, 0, 0.2193], ["Sn", "3a", 0, 0, 0.7185], ["Cl", "9b", 0.0636, 0.3575, 0.7888], ["Cl", "9b", 0.0702, 0.7105, 0.2916]], "relaxed_in": "r²SCAN+rVV10", "starting_structure": "a calculated one from the Alexandria database"}, "values": {"sites": {"Sn": {"isomer_shift_mm_per_s": 4.37, "quadrupole_splitting_mm_per_s": -0.05, "Vzz_1e21_V_per_m2": 0.59, "asymmetry": 0, "Vzz_axis": "along c"}}}, "ground_state": {"method": "r²SCAN+rVV10", "program": "dft", "energy_above_hull_meV_per_atom": 58, "magnetic_order": "none"}, "notes_on_the_results": {"notes": ["By Löwdin's projections, Sn's valence shell holds 1.93 s and 1.29 p electrons, of which the p orbital along the axis of Vzz holds 0.42 electrons, and the two across it 0.43 each on average. These counts move charge from anions to cations, so they compare only between sites with like neighbours, and to about 0.03 electron. In our tests an imbalance of under 0.2 electron followed the gradient poorly. In a few test crystals an s electron was worth about +3.6 mm/s of shift, and a p electron −0.4."]}, "run_times": {"this_property": ["r²SCAN+rVV10 single point with electric field gradients (10 atoms, 5×5×5 k-mesh): 21 s on 4 vCPUs (AMD EPYC).", "r²SCAN+rVV10 single point (10 atoms, 5×5×5 k-mesh): 31 s on 4 vCPUs (AMD EPYC).", "Together these used 3.5 vCPU-minutes."]}}